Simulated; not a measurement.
{"formula": "K2LiAlH6", "space_group": "R-3m", "property": "point defect", "of": {"defect": "K on Li's site"}, "method": {"name": "HSE06 supercell at one k-point, with the atoms held where r²SCAN left them after a search in PBEsol, and corrected for its size", "program": "VASP 6.6.1, with our DFT code for the band gap and the permittivities, and pydefect 0.10.1 for the correction"}, "notes": ["Charges from +2 to −2 were calculated, in a supercell of 60 atoms whose images lie 9.6 Å apart. There, at one mean-value k-point, away from Γ, VASP relaxed 19 defect structures with PBEsol, and then, with r²SCAN, the best at each charge that the defect held. A relaxation stops, often at its first step in the second functional, once it is predicted to gain under 4 meV more in the first or 8 meV in the second, and that gain is counted. One that runs out of steps may have up to 50 meV left. The size correction (after Kumagai and Oba) uses a static permittivity of 7.5 to 8.3 by axis.", "An electron that might trap itself beside it wasn't sought. This K has no valence electron left to give once the defect's charge is 0, so at +2 the further holes are on the host's atoms. Only the nearest neighbours are listed, so longer bonds may be left out.", "The remaining notes are on the crystal's structure and ground state.", "The gap in r²SCAN is typically 20 to 30% too narrow, by our tests."], "caution": "Some of these results are doubtful; see the notes after them.", "structure": {"cell": {"a": 5.564, "c": 27.142}, "sites": [["K", "6c", 0, 0, 0.127], ["K", "6c", 0, 0, 0.2863], ["Li", "6c", 0, 0, 0.4075], ["Al", "3a", 0, 0, 0], ["Al", "3b", 0, 0, 0.5], ["H", "18h", 0.1445, 0.8555, 0.4608], ["H", "18h", 0.1512, 0.8488, 0.0372]], "relaxed_in": "r²SCAN", "starting_structure": "a calculated one from the Materials Project"}, "values": {"host_band_gap_eV": 3.69, "stable_charges": [2, 0], "transition_levels": [{"charges": "+2/0", "above_valence_band_eV": 0.94, "below_conduction_band_eV": 2.74}]}, "ground_state": {"method": "r²SCAN", "program": "our DFT code", "energy_above_hull_meV_per_atom": 0, "magnetic_order": "none"}, "notes_on_the_results": {"notes": ["VASP then ran HSE06 on four of the defect's structures and on the perfect cell, with the atoms held. Those are the states that were stable in r²SCAN or might become so, and the hybrid hasn't tested any other charge. The valence-band top is the perfect cell's highest level, moved by r²SCAN's step from its k-point to the true top, and the gap of 3.7 eV is HSE06's by our DFT code.", "As the Fermi level rises through the gap, the defect's charge goes from +2 to 0. (+2/0) lies 0.94 eV above the valence-band top and 2.74 eV below the conduction-band bottom. It takes more than one electron at once (negative U), and there the charge +1 lies 1.14 eV higher. No negative state was found to be stable in the gap.", "Counting from the valence-band top, the study from r²SCAN's energies, in the same gap, has (+2/0) at 0.85 eV.", "At a charge of 0, it has 6 H at 2.22 to 2.52 Å, where Li had 6 H at 2.01 Å, and lies 0.4 Å off the site. At a charge of +2, it has 3 H at 2.23 to 2.28 Å, where Li had 6 H at 2.01 Å (of which 3 H are now 2.73 to 3.49 Å away), and lies 1.3 Å off the site, and one H atom has moved 2.8 Å off its site, and two H have formed a bond of 0.76 Å.", "HSE06 often makes so wide a gap too narrow, by a few tenths of an eV or, in the widest, by over 2 eV, so levels may lie further from one edge or both than is given, and one just inside the true gap may be missed."], "on_the_method": {"known_error": "This sort of defect wasn't checked systematically, but donors' levels deeper than 0.1 eV were 0.3 eV from measured ones on average, and anion vacancies' 0.5 eV."}}, "run_times": {"this_property": ["Our DFT code, r²SCAN single point (20 atoms, 32 k-points): 5 s on 4 vCPUs (AMD EPYC).", "Our DFT code, HSE06 single point with band energies (20 atoms, 25 k-points, bands at 1 k-point): 47 s on 16 vCPUs (AMD EPYC).", "Our DFT code, r²SCAN single point with band energies (20 atoms, 108 k-points, bands at 4 k-points): 7 s on 4 vCPUs (AMD EPYC).", "Our DFT code, r²SCAN DFPT Γ-point phonons, permittivity and Born charges with their ground state (20 atoms, 32 k-points, further k-points of its own for the field's response): 18 s on 16 vCPUs (AMD EPYC).", "pydefect, finite-size charge corrections, 28 runs: 2 to 4 s each on 4 vCPUs, summing to 70 s.", "Its runs, timed or not, include those on the perfect crystal, and the semilocal search for the defect's structures."]}}